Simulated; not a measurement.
{"formula": "C16H22Ce2O14P4", "space_group": "P-1", "property": "electric field gradients and quadrupole couplings", "method": {"name": "r²SCAN+rVV10", "program": "dft", "known_error": "In our tests on 74 crystals, none a known magnet or with a U, 83 quadrupole couplings lay typically 10% from the measured ones, but small ones can be far off, and in four salts with nearly degenerate d orbitals Fe's Mössbauer splittings were mostly 1.6 to 3 times too large."}, "notes": ["The gradients are for atoms at rest. Vzz is the tensor's principal value of largest size. A coupling is the size of eQVzz/h, for the isotope's tabulated quadrupole moment Q (Stone, IAEA, INDC(NDS)-0833, 2021). A site's number counts its element's sites in the structure's order.", "Spin–orbit coupling is left out, which can move the gradients at and beside Ce. In our tests it moved some heavy elements' by next to nothing, and Bi's in Bi₂Se₃ by over half.", "The gradients are those of the magnetic state, whose order, uneven filling of the orbitals or slight distortion can give a site a gradient or an asymmetry that the structure's symmetry forbids. Where it makes a site's atoms differ, the largest is given. An NQR line leaves out the hyperfine field of that order, which would split it.", "Our tests had no ²H. Where water or a CH₃, NH₃ or NH₄ group turns, a measured coupling is an average, and can be far smaller.", "The remaining notes are on the crystal's structure and ground state.", "r²SCAN leaves the 4f electron of trivalent Ce at the Fermi level, which can make an insulator a metal. A partly filled 4f shell has several states in r²SCAN, and a calculation can end in one that is up to 0.1 eV per atom above the lowest.", "r²SCAN+rVV10 can choose the wrong magnetic order, or give one to a crystal that really has none."], "caution": "Some of these results are doubtful; see the notes after them.", "values": {"sites": {"Ce": {"Vzz_1e21_V_per_m2": null}, "H1": {"Vzz_1e21_V_per_m2": 2.73, "asymmetry": 0.03, "isotope": "2H", "quadrupole_coupling_size_MHz": 0.189, "highest_NQR_line_MHz": 0.143}, "H2": {"Vzz_1e21_V_per_m2": 2.65, "asymmetry": 0.04, "isotope": "2H", "quadrupole_coupling_size_MHz": 0.183, "highest_NQR_line_MHz": 0.139}, "H3": {"Vzz_1e21_V_per_m2": 2.74, "asymmetry": 0.04, "isotope": "2H", "quadrupole_coupling_size_MHz": 0.189, "highest_NQR_line_MHz": 0.144}, "H4": {"Vzz_1e21_V_per_m2": 2.84, "asymmetry": 0.07, "isotope": "2H", "quadrupole_coupling_size_MHz": 0.197, "highest_NQR_line_MHz": 0.151}, "H5": {"Vzz_1e21_V_per_m2": 2.84, "asymmetry": 0.07, "isotope": "2H", "quadrupole_coupling_size_MHz": 0.196, "highest_NQR_line_MHz": 0.151}, "H6": {"Vzz_1e21_V_per_m2": 3.71, "asymmetry": 0.13, "isotope": "2H", "quadrupole_coupling_size_MHz": 0.257, "highest_NQR_line_MHz": 0.201}, "H7": {"Vzz_1e21_V_per_m2": 3.45, "asymmetry": 0.13, "isotope": "2H", "quadrupole_coupling_size_MHz": 0.238, "highest_NQR_line_MHz": 0.186}, "H8": {"Vzz_1e21_V_per_m2": 2.9, "asymmetry": 0.07, "isotope": "2H", "quadrupole_coupling_size_MHz": 0.2, "highest_NQR_line_MHz": 0.154}, "H9": {"Vzz_1e21_V_per_m2": 2.88, "asymmetry": 0.07, "isotope": "2H", "quadrupole_coupling_size_MHz": 0.199, "highest_NQR_line_MHz": 0.153}, "H10": {"Vzz_1e21_V_per_m2": 2.76, "asymmetry": 0.05, "isotope": "2H", "quadrupole_coupling_size_MHz": 0.191, "highest_NQR_line_MHz": 0.146}, "H11": {"Vzz_1e21_V_per_m2": 2.56, "asymmetry": 0.12, "isotope": "2H", "quadrupole_coupling_size_MHz": 0.177, "highest_NQR_line_MHz": 0.138}, "C1": {"Vzz_1e21_V_per_m2": 2.61, "asymmetry": 0.49}, "C2": {"Vzz_1e21_V_per_m2": 0.51, "asymmetry": 0.71}, "C3": {"Vzz_1e21_V_per_m2": 2.76, "asymmetry": 0.14}, "C4": {"Vzz_1e21_V_per_m2": 2.54, "asymmetry": 0.61}, "C5": {"Vzz_1e21_V_per_m2": 2.78, "asymmetry": 0.15}, "C6": {"Vzz_1e21_V_per_m2": 2.65, "asymmetry": 0.25}, "C7": {"Vzz_1e21_V_per_m2": 2.69, "asymmetry": 0.2}, "C8": {"Vzz_1e21_V_per_m2": 0.52, "asymmetry": 0.64}, "P1": {"Vzz_1e21_V_per_m2": 4.33, "asymmetry": 0.22}, "P2": {"Vzz_1e21_V_per_m2": -2.38, "asymmetry": 0.38}, "O1": {"Vzz_1e21_V_per_m2": 8.02, "asymmetry": 0.09, "Vzz_axis": "towards a neighbouring P", "isotope": "17O", "quadrupole_coupling_size_MHz": 4.96, "highest_NQR_line_MHz": 1.49}, "O2": {"Vzz_1e21_V_per_m2": 7.57, "asymmetry": 0.02, "Vzz_axis": "towards a neighbouring P", "isotope": "17O", "quadrupole_coupling_size_MHz": 4.68, "highest_NQR_line_MHz": 1.41}, "O3": {"Vzz_1e21_V_per_m2": 7.84, "asymmetry": 0.03, "Vzz_axis": "towards a neighbouring P", "isotope": "17O", "quadrupole_coupling_size_MHz": 4.85, "highest_NQR_line_MHz": 1.46}, "O4": {"Vzz_1e21_V_per_m2": -13.7, "asymmetry": 0.8, "Vzz_axis": "at 88° to the line to its nearest atom, an H", "isotope": "17O", "quadrupole_coupling_size_MHz": 8.47, "highest_NQR_line_MHz": 2.32}, "O5": {"Vzz_1e21_V_per_m2": 7.41, "asymmetry": 0.02, "Vzz_axis": "towards a neighbouring P", "isotope": "17O", "quadrupole_coupling_size_MHz": 4.58, "highest_NQR_line_MHz": 1.38}, "O6": {"Vzz_1e21_V_per_m2": 10.8, "asymmetry": 0.85, "Vzz_axis": "at 34° to the line to its nearest atom, an H", "isotope": "17O", "quadrupole_coupling_size_MHz": 6.68, "highest_NQR_line_MHz": 1.81}, "O7": {"Vzz_1e21_V_per_m2": 7.76, "asymmetry": 0.22, "Vzz_axis": "towards a neighbouring P", "isotope": "17O", "quadrupole_coupling_size_MHz": 4.8, "highest_NQR_line_MHz": 1.43}}}, "structure": {"cell": {"a": 5.622, "b": 9.495, "c": 11.543, "alpha": 73.69, "beta": 80.5, "gamma": 78.71}, "sites": [["Ce", "2i", 0.1463, 0.1854, 0.4884], ["H", "2i", 0.0976, 0.6865, 0.2016], ["H", "2i", 0.1571, 0.721, 0.8522], ["H", "2i", 0.1989, 0.2351, 0.8366], ["H", "2i", 0.2158, 0.0357, 0.1577], ["H", "2i", 0.33, 0.4748, 0.1256], ["H", "2i", 0.3342, 0.6905, 0.3662], ["H", "2i", 0.3566, 0.8545, 0.3604], ["H", "2i", 0.3919, 0.3394, 0.9651], ["H", "2i", 0.4282, 0.8857, 0.0185], ["H", "2i", 0.4352, 0.7631, 0.8719], ["H", "2i", 0.4778, 0.5754, 0.6706], ["C", "2i", 0.0341, 0.4209, 0.9107], ["C", "2i", 0.0735, 0.34, 0.8136], ["C", "2i", 0.1196, 0.021, 0.0887], ["C", "2i", 0.1238, 0.9137, 0.9195], ["C", "2i", 0.1855, 0.486, 0.0703], ["C", "2i", 0.2189, 0.409, 0.9815], ["C", "2i", 0.2396, 0.9363, 0.0096], ["C", "2i", 0.2566, 0.8134, 0.8416], ["P", "2i", 0.1949, 0.4491, 0.6699], ["P", "2i", 0.322, 0.8795, 0.6786], ["O", "2i", 0.0398, 0.6003, 0.6407], ["O", "2i", 0.0829, 0.9245, 0.6186], ["O", "2i", 0.2253, 0.3582, 0.5788], ["O", "2i", 0.2394, 0.7866, 0.3713], ["O", "2i", 0.4548, 0.0152, 0.6361], ["O", "2i", 0.4606, 0.4676, 0.6882], ["O", "2i", 0.49, 0.7474, 0.6415]], "relaxed_in": "r²SCAN+rVV10", "starting_structure": "a measured one from the Crystallography Open Database"}, "ground_state": {"method": "r²SCAN+rVV10", "program": "dft", "energy_above_hull_meV_per_atom": 93, "magnetic_order": "ferromagnetic", "kind_of_order_is_decided_in_this_method": false}, "notes_on_the_results": {"notes": ["In 10²¹ V/m², Vzz comes out as +10.8 (asymmetry 0.83) at Ce. That isn't given as a value, since the f shell may be partly filled, and this calculation can't be relied on for which of its orbitals are filled.", "By Löwdin's projections, O1's p orbital along the axis of Vzz holds 1.54 electrons, and the two across it 1.77 each on average; O4's p orbital along the axis of Vzz holds 1.92 electrons, and the two across it 1.56 each on average; O6's p orbital along the axis of Vzz holds 1.48 electrons, and the two across it 1.80 each on average. These counts move charge from anions to cations, so they compare only between sites with like neighbours, and to about 0.03 electron. In our tests such counts followed large changes of a gradient, but not always those of about 10%.", "Where the asymmetry is near 1, Vzz's sign and axis say little.", "The remaining notes are on the crystal's structure and ground state.", "The magnetic order is undecided, since the lowest states are too close to rank with confidence.", "Beside the open 4f shell of trivalent Ce, the gap in r²SCAN+rVV10 usually opens at the 4f levels, and one of this size was typically a third of HSE06's in our tests."]}, "run_times": {"this_property": ["r²SCAN+rVV10 single point with electric field gradients (58 atoms, 80 k-points, spin-polarised): 5.3 min on 16 vCPUs (AMD EPYC).", "r²SCAN+rVV10 single point (58 atoms, 80 k-points, spin-polarised): 6.4 min on 16 vCPUs (AMD EPYC).", "Together these used 3.1 vCPU-hours."]}}